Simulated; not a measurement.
{"material": "amorphous SiO₂/largely crystalline HfO₂ with an oxide layer of 75% Sc and 25% Mg", "family": "dipole layers between amorphous silica and largely crystalline hafnia", "design": {"dopant": "Mg", "codopant": "Sc", "share": 75}, "added_cations_1e14_per_cm2": {"Mg": 1.81, "Sc": 5.44}, "method": "Learned potentials made this structure. NEP89 quenched the two films, and PET-MAD relaxed them, and then, with every mass set to 25 u, melted the middle of the stack at 5000 K, held it at 3200 K for 4.5 ps, cooled it to 1400 K in 9 ps and then to 100 K, and relaxed it. r²SCAN at 500 eV (PAW, Γ point, dipole correction) then relaxed it for up to 12 steps, towards 0.12 eV/Å. Atoms tagged 0 stayed where the potentials put them, and those tagged 2 moved as one body. The undoped stacks' and crystalline oxides' values were calculated beforehand in the DFT code, with the same PAW files. A threshold shift is the vacuum step of a blank, which is the same stack with a layer of HfO₂, less this stack's.", "check_against_measurements": "This method missed its check: for six elements, differences between mean shifts were 0.32 V off, where 0.25 was allowed and predicting no change gives 0.44. That supports a large change's direction, and not its size. The other quantities are unchecked. Measured with Sc alone, in other stacks: −0.05 V for a whole film of its oxide, with fixed charge taken out (Adachi et al., ECS Transactions 11(4), 157, 2007).", "limits": "There is no silicon channel, gate metal or fixed charge, and the layer was put at the interface by hand. The potentials have no explicit long-range electrostatics. PET-MAD's energies favour large dipoles more than r²SCAN's do, so it probably exaggerates differences between layers. The slab's free faces can set its gap. The melt's height is fixed by an assumed volume for each oxide, which the added thickness mostly repeats.", "note": "This is one small glass. Its step scatters from glass to glass by 0.6 to 1.2 V, depending on the layer, so only the mean of many is a prediction. A state's shares are as the DFT code divides it among the atoms, and another division would give other shares.", "zero_of_the_shifts": "The blank only adds HfO₂ to HfO₂, which should shift nothing, yet its vacuum step lies 0.26 ± 0.05 V from that of the stack with no layer, for an unknown cause. So the zero of these shifts is unsure by about that much, and those from the blank were mostly more negative than the measured ones. This layer's mean shift is negative from the blank and positive from the stack with no layer, so the calculation doesn't show which way it moves a threshold.", "threshold_shift_of_all_cells_V": {"mean": -0.183, "standard_error": 0.07, "cells": 128, "mean_from_the_stack_with_no_layer": 0.082}, "r2SCAN": {"vacuum_step_hafnia_less_silica_eV": -0.453, "slab_gap_eV": 4.025, "highest_filled_state_shares": {"O": 0.95, "Si": 0.0, "Hf": 0.05, "Sc": 0.0, "Mg": 0.0}, "lowest_empty_state_shares": {"O": 0.24, "Si": 0.01, "Hf": 0.04, "Sc": 0.71, "Mg": 0.0}, "threshold_shift_V": -0.823, "largest_force_left_eV_per_angstrom": 0.075, "dopants": {"Mg": {"effective_coordination_number": 4.44, "oxygen_bond_angstrom": 1.995, "share_of_its_oxygens_on_Si": 0.67, "share_of_its_oxygens_on_Hf": 0.22}, "Sc": {"effective_coordination_number": 5.07, "oxygen_bond_angstrom": 2.091, "share_of_its_oxygens_on_Si": 0.58, "share_of_its_oxygens_on_Hf": 0.58}}, "Si_O_Si_bridges": 40, "oxygens_on_one_Si": 16, "O_O_bonds": 0}, "structure_from_the_learned_potentials": {"cell_angstrom": [10.5, 10.5, 29.0], "elements": "O O O O O O Si O Si Si Si O O O O O Si Si Si O O O O O O Si Si Si O O O Si O O O O Si O O O O Si O O O O Si Si O O Si Si O O Si O O O O O Si Si Si Si O O O Si O O O Si O O Hf O O Hf Hf Hf O O O Hf O O O O Hf O O O Hf O O Hf O O O O Hf O Hf O O Hf O O O O O O Hf Hf Hf O Hf Hf O O O Hf Hf O Hf O O O Hf O Hf O O O O O O O O Hf Hf O O Hf O O O Sc O Sc O O O Sc O Mg O Mg O Sc Sc O Sc", "tags": "0100011001001011101011011001110111101000011011110111000011000001101010102222111211211221221221212221112212222111221111111222111212112121212222111111111111111111111", "positions_angstrom": [[2.609, 7.785, 8.453], [6.282, 5.262, 11.856], [5.663, 5.964, 8.67], [4.306, 8.141, 6.505], [8.296, 1.01, 6.342], [6.207, 7.814, 11.919], [10.433, 0.197, 12.871], [8.242, 5.737, 7.665], [5.286, 4.387, 8.604], [1.462, 1.332, 14.963], [10.488, 8.053, 6.619], [6.395, 3.799, 7.595], [7.558, 4.335, 14.786], [2.153, 3.563, 5.885], [4.577, 3.597, 12.623], [1.206, 9.59, 9.751], [3.948, 2.865, 15.725], [8.825, 5.439, 6.179], [1.28, 8.026, 9.315], [3.838, 4.085, 7.942], [4.801, 0.842, 10.629], [3.235, 4.106, 15.027], [0.274, 1.742, 6.175], [9.321, 1.219, 13.437], [6.803, 1.744, 12.218], [6.728, 1.001, 6.672], [0.624, 3.317, 6.419], [3.169, 7.759, 15.034], [7.701, 6.757, 10.011], [10.115, 0.489, 11.187], [6.477, 1.127, 8.3], [5.733, 0.226, 9.422], [4.172, 2.884, 17.347], [6.884, 10.241, 10.516], [3.01, 1.511, 15.512], [6.797, 8.0, 7.689], [0.754, 3.354, 9.551], [1.538, 8.068, 6.101], [9.853, 0.628, 8.369], [2.889, 5.972, 6.43], [6.051, 10.086, 6.248], [2.068, 5.6, 11.117], [1.279, 1.798, 9.639], [4.785, 4.361, 5.525], [5.621, 10.038, 13.003], [1.878, 4.401, 10.051], [5.988, 0.466, 11.736], [0.365, 0.466, 9.69], [9.567, 6.902, 5.881], [9.946, 3.49, 10.519], [5.851, 8.467, 13.356], [7.198, 6.603, 11.552], [9.976, 4.324, 5.849], [4.895, 9.647, 8.57], [7.15, 6.618, 8.482], [6.222, 2.207, 5.688], [1.316, 5.13, 12.473], [1.329, 6.974, 10.561], [7.487, 4.775, 5.416], [0.604, 3.731, 7.974], [3.409, 4.463, 6.408], [5.507, 8.925, 7.251], [6.265, 3.812, 5.974], [4.807, 4.608, 11.438], [3.68, 5.768, 11.261], [0.049, 7.833, 8.271], [8.485, 3.518, 12.718], [2.859, 7.511, 6.87], [8.486, 6.437, 12.516], [9.984, 9.557, 6.27], [6.957, 8.025, 14.446], [9.77, 0.587, 6.762], [8.857, 3.753, 21.57], [1.864, 9.004, 21.577], [7.108, 10.417, 22.055], [3.608, 1.358, 23.584], [1.563, 1.976, 18.213], [5.437, 9.093, 19.33], [2.114, 8.739, 19.504], [5.359, 2.504, 23.158], [8.823, 10.016, 17.728], [1.463, 5.183, 16.797], [3.613, 9.049, 23.535], [8.693, 8.955, 19.495], [5.485, 5.105, 17.872], [1.861, 6.282, 21.767], [7.11, 6.608, 23.579], [8.606, 4.675, 17.67], [7.109, 5.167, 22.054], [1.86, 3.754, 21.573], [9.017, 7.244, 18.536], [5.363, 3.751, 21.571], [3.609, 10.416, 22.059], [9.237, 1.822, 18.816], [8.859, 9.002, 21.573], [7.389, 0.975, 17.876], [0.111, 6.608, 23.582], [5.358, 1.03, 21.77], [7.11, 1.359, 23.58], [6.993, 7.792, 19.966], [1.468, 4.934, 14.797], [0.749, 2.813, 14.951], [8.859, 2.505, 23.155], [3.611, 3.799, 23.529], [10.33, 4.882, 19.643], [1.862, 7.753, 23.159], [1.86, 1.031, 21.769], [0.109, 1.359, 23.582], [3.612, 6.606, 23.58], [1.406, 7.07, 18.634], [6.815, 2.818, 18.552], [3.976, 2.198, 19.822], [0.11, 10.418, 22.058], [3.61, 5.167, 22.054], [8.765, 3.643, 19.458], [7.106, 6.121, 16.329], [5.085, 3.741, 19.466], [3.407, 1.155, 18.321], [7.185, 10.366, 19.831], [2.432, 9.138, 15.326], [3.655, 5.079, 19.83], [5.36, 7.754, 23.155], [1.86, 2.504, 23.157], [0.109, 9.05, 23.533], [7.104, 6.443, 18.437], [3.86, 7.743, 19.134], [3.648, 10.15, 19.924], [8.86, 1.028, 21.767], [10.433, 5.938, 17.845], [5.358, 9.002, 21.571], [6.801, 3.957, 16.593], [5.429, 0.26, 17.931], [5.36, 6.279, 21.765], [7.109, 4.931, 19.954], [7.107, 9.05, 23.53], [6.162, 8.123, 17.707], [7.11, 3.801, 23.531], [9.945, 7.128, 15.955], [0.107, 3.801, 23.529], [0.11, 5.169, 22.055], [8.86, 7.754, 23.158], [8.861, 6.281, 21.768], [0.113, 9.833, 19.786], [0.257, 0.588, 17.986], [5.498, 2.889, 15.206], [4.471, 7.905, 14.031], [7.941, 2.148, 16.258], [8.429, 6.371, 14.802], [0.484, 0.371, 15.9], [9.765, 4.872, 12.221], [1.921, 6.89, 14.442], [1.388, 0.75, 13.422], [3.853, 7.015, 16.307], [0.525, 8.654, 15.103], [5.19, 3.798, 10.079], [5.752, 7.48, 15.959], [2.012, 9.964, 17.98], [8.728, 1.993, 11.592], [10.288, 9.178, 13.345], [6.4, 3.391, 13.343], [9.169, 2.894, 14.63], [9.97, 4.929, 14.312], [3.265, 6.09, 18.108]]}, "structure_after_r2SCAN": {"cell_angstrom": [10.5, 10.5, 29.0], "elements": "O O O O O O Si O Si Si Si O O O O O Si Si Si O O O O O O Si Si Si O O O Si O O O O Si O O O O Si O O O O Si Si O O Si Si O O Si O O O O O Si Si Si Si O O O Si O O O Si O O Hf O O Hf Hf Hf O O O Hf O O O O Hf O O O Hf O O Hf O O O O Hf O Hf O O Hf O O O O O O Hf Hf Hf O Hf Hf O O O Hf Hf O Hf O O O Hf O Hf O O O O O O O O Hf Hf O O Hf O O O Sc O Sc O O O Sc O Mg O Mg O Sc Sc O Sc", "tags": "0100011001001011101011011001110111101000011011110111000011000001101010102222111211211221221221212221112212222111221111111222111212112121212222111111111111111111111", "positions_angstrom": [[2.609, 7.785, 8.453], [6.292, 5.447, 11.801], [5.663, 5.964, 8.67], [4.306, 8.141, 6.505], [8.296, 1.01, 6.342], [6.178, 8.018, 11.812], [10.456, 0.521, 12.849], [8.242, 5.737, 7.665], [5.286, 4.387, 8.604], [1.526, 1.74, 14.85], [10.488, 8.053, 6.619], [6.395, 3.799, 7.595], [7.568, 4.791, 14.684], [2.153, 3.563, 5.885], [4.623, 3.772, 12.625], [1.183, 9.642, 9.745], [3.997, 3.314, 15.63], [8.825, 5.439, 6.179], [1.276, 8.081, 9.304], [3.838, 4.085, 7.942], [4.809, 0.973, 10.566], [3.294, 4.564, 14.936], [0.274, 1.742, 6.175], [9.362, 1.568, 13.395], [6.852, 2.021, 12.085], [6.728, 1.001, 6.672], [0.624, 3.317, 6.419], [3.195, 8.132, 14.905], [7.723, 6.84, 9.978], [10.109, 0.668, 11.166], [6.477, 1.127, 8.3], [5.722, 0.246, 9.415], [4.176, 3.379, 17.25], [6.897, 10.363, 10.514], [3.076, 1.955, 15.364], [6.797, 8.0, 7.689], [0.798, 3.421, 9.556], [1.538, 8.068, 6.101], [9.853, 0.628, 8.369], [2.889, 5.972, 6.43], [6.051, 10.086, 6.248], [2.108, 5.688, 11.08], [1.3, 1.856, 9.622], [4.785, 4.361, 5.525], [5.672, 10.325, 12.946], [1.931, 4.474, 10.027], [6.035, 0.724, 11.666], [0.362, 0.538, 9.688], [9.567, 6.902, 5.881], [10.004, 3.639, 10.514], [5.849, 8.74, 13.225], [7.183, 6.802, 11.511], [9.976, 4.324, 5.849], [4.895, 9.647, 8.57], [7.15, 6.618, 8.482], [6.222, 2.207, 5.688], [1.382, 5.278, 12.458], [1.302, 7.033, 10.547], [7.487, 4.775, 5.416], [0.604, 3.731, 7.974], [3.409, 4.463, 6.408], [5.507, 8.925, 7.251], [6.265, 3.812, 5.974], [4.834, 4.742, 11.408], [3.714, 5.896, 11.179], [0.049, 7.833, 8.271], [8.519, 3.835, 12.672], [2.859, 7.511, 6.87], [8.48, 6.717, 12.461], [9.984, 9.557, 6.27], [6.959, 8.344, 14.315], [9.77, 0.587, 6.762], [8.903, 4.347, 21.473], [1.91, 9.598, 21.48], [7.153, 11.011, 21.958], [3.653, 1.952, 23.487], [1.585, 2.522, 18.067], [5.459, 9.637, 19.228], [2.147, 9.292, 19.416], [5.405, 3.099, 23.061], [8.857, 10.548, 17.631], [1.497, 5.643, 16.749], [3.658, 9.643, 23.438], [8.737, 9.503, 19.403], [5.535, 5.613, 17.778], [1.906, 6.876, 21.67], [7.156, 7.202, 23.482], [8.673, 5.173, 17.579], [7.155, 5.761, 21.957], [1.906, 4.348, 21.476], [9.052, 7.785, 18.443], [5.408, 4.345, 21.474], [3.654, 11.011, 21.961], [9.274, 2.36, 18.726], [8.905, 9.596, 21.476], [7.422, 1.502, 17.81], [0.156, 7.202, 23.484], [5.404, 1.624, 21.672], [7.155, 1.953, 23.483], [7.03, 8.355, 19.867], [1.495, 5.324, 14.764], [0.802, 3.216, 14.852], [8.904, 3.099, 23.058], [3.656, 4.394, 23.432], [10.361, 5.438, 19.569], [1.907, 8.347, 23.062], [1.905, 1.626, 21.672], [0.154, 1.954, 23.485], [3.657, 7.2, 23.483], [1.437, 7.637, 18.497], [6.851, 3.349, 18.473], [3.986, 2.766, 19.756], [0.155, 11.013, 21.961], [3.655, 5.761, 21.956], [8.81, 4.184, 19.38], [7.172, 6.607, 16.261], [5.124, 4.284, 19.389], [3.427, 1.71, 18.262], [7.23, 10.924, 19.731], [2.511, 9.534, 15.212], [3.717, 5.645, 19.736], [5.406, 8.348, 23.058], [1.905, 3.099, 23.06], [0.154, 9.644, 23.436], [7.145, 6.988, 18.363], [3.881, 8.297, 19.035], [3.679, 10.705, 19.834], [8.905, 1.623, 21.67], [10.468, 6.457, 17.763], [5.403, 9.596, 21.473], [6.858, 4.48, 16.525], [5.455, 0.798, 17.856], [5.406, 6.873, 21.668], [7.162, 5.491, 19.858], [7.153, 9.644, 23.433], [6.165, 8.636, 17.606], [7.155, 4.395, 23.434], [9.983, 7.538, 15.884], [0.152, 4.395, 23.431], [0.155, 5.763, 21.958], [8.906, 8.348, 23.061], [8.906, 6.875, 21.67], [0.153, 10.394, 19.684], [0.294, 1.121, 17.887], [5.565, 3.3, 15.174], [4.447, 8.207, 13.846], [8.016, 2.646, 16.179], [8.465, 6.772, 14.708], [0.549, 0.802, 15.804], [9.806, 5.174, 12.175], [1.924, 7.273, 14.36], [1.418, 1.125, 13.323], [3.898, 7.434, 16.191], [0.588, 9.071, 15.108], [5.214, 3.854, 10.096], [5.787, 7.924, 15.884], [2.052, 10.507, 17.887], [8.784, 2.291, 11.558], [10.325, 9.516, 13.358], [6.471, 3.665, 13.318], [9.223, 3.291, 14.587], [9.991, 5.311, 14.24], [3.28, 6.624, 18.023]]}, "run_times": ["melt and quench of 2 cells with the learned potential PET-MAD, 64 runs (163 atoms): 2,967 to 6,470 s each on 4 vCPUs (AMD EPYC, Intel Xeon).", "r²SCAN relaxation, 128 runs (163 atoms): 99 to 826 s each on 16 vCPUs (AMD EPYC, Intel Xeon).", "HSE06 single point, 4 runs (163 atoms): 669 to 952 s each on 16 vCPUs (Intel Xeon)."]}